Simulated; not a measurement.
{"formula": "NiTeO4", "space_group": "P2/m", "property": "band gap", "method": {"name": "HSE06, without phonons or spin–orbit coupling, but for the values that name the coupling", "program": "dft", "known_error": "In our tests on 44 magnetic insulators of 3d metals, HSE06 missed the measured gap, mostly an edge of absorption, by 0.7 eV on average, and was usually too wide."}, "notes": ["Whether the gap is direct is judged in the zone of the magnetic cell, which is twice as large as the crystal's primitive cell and folds its bands.", "Excitations within a partly filled d shell can absorb light far below this gap.", "That is with the moments along c, and is only an estimate, since a magnet's band edges may be other states in the two methods.", "The remaining notes are on the crystal's structure and ground state.", "r²SCAN+U+rVV10 can choose the wrong magnetic order, or give one to a crystal that really has none."], "caution": "The crystal's structure or ground state is in some doubt; see the notes after the results.", "structure": {"cell": {"a": 4.706, "b": 3.061, "c": 5.292, "beta": 110.82}, "sites": [["Ni", "1a", 0, 0, 0], ["Te", "1f", 0, 0.5, 0.5], ["O", "2m", 0.2397, 0, 0.7201], ["O", "2n", 0.2062, 0.5, 0.2553]], "relaxed_in": "r²SCAN+U+rVV10 (U = 2.4 eV on Ni)", "starting_structure": "a calculated one from the Alexandria database"}, "values": {"band_gap_eV": 2.6, "gap_type": "direct", "least_direct_gap_eV": 2.6, "band_gap_with_spin_orbit_eV": 2.6, "sizes_of_the_largest_moments_within_atomic_spheres_μB": {"Ni": 1.71}}, "ground_state": {"method": "r²SCAN+U+rVV10", "program": "dft", "energy_above_hull_meV_per_atom": 159, "band_gap_eV": 1.52, "band_gap_with_spin_orbit_eV": 1.52, "magnetic_order": "antiferromagnetic"}, "notes_on_the_results": {"notes": ["Spin–orbit coupling doesn't change the gap in r²SCAN+U+rVV10 on this structure, and so is taken not to change HSE06's.", "The remaining notes are on the crystal's structure and ground state.", "The crystal lies 159 meV per atom above another structure of this formula, one from the Materials Project in space group P2_1/c."]}, "run_times": {"this_property": ["HSE06 single point with band energies (12 atoms, 70 k-points, bands at 4 k-points, spin-polarised): 24 s on 16 vCPUs (AMD EPYC)."]}}